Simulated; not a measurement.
{"film": "amorphous InGaZnO₄ of low density (5.53 g/cm³)", "defect": "one added H", "method": "Plane-wave PAW DFT in VASP 6.6.1, with the potentials In_d, Ga_d_GW, Zn, O and H, at 450 eV, in a periodic amorphous cell of about 72 metal atoms, made self-consistent at the one k-point (¼, ¼, ¼). Each run begins with a rough one in PBEsol, which in a charged cell gives a BRMIX warning, as it starts from neutral atoms. Every run is a single point at a structure that r²SCAN relaxed in our DFT code, in a cell that a learned potential had quenched. A defect's structure is a minimum from a search about one site. It needn't be the lowest there, nor its charge the stable one. The cell has one defect for about 100 O, and a uniform background cancels any charge. Its O are matched to the perfect film's by the least movement, which also names any vacant site, and a distance from the defect is from the nearest of that site and its H. The O K edge is the absorption of X-rays by one O's 1s electron, in the dipole approximation, as the mean of three polarisations. The cell is made self-consistent, without spin, with a whole 1s electron or half of one taken from that O and from the cell, in the meta-GGA r²SCAN or LAK. With that density held, the empty levels are found at four special k-points. A line's energy is its level, plus the cost in total energy of the whole hole in the same functional, plus one constant for each method, which puts crystalline ZnO's highest peak at 537.6 eV, the median of seven published spectra, which span 1.1 eV. Lines are Gaussians, 1 eV wide at half height, and there are no vibrations or excitations of a second electron. Everything is for 528 to 548 eV. The edge is where the cross-section first reaches 0.25 Mb, the mean energy is weighted by it, and a peak is a maximum that stands out by 3% of the highest. An initial-state shift is the depth of r²SCAN's 1s level with no hole, less the mean in the perfect cell. For that, the levels of the half of the atoms that lie furthest from the defect are aligned with the perfect cell's. The O is the hydroxyl's, or at a vacancy the one within 4 Å whose level the vacancy changes most, up or down. It's compared with the O at the same site of the perfect film. A film's spectrum would be the mean over all its O. The initial-state shifts aren't corrected for the charged defect's periodic images or background. In, Ga and Zn count as bonded to O within 2.65, 2.35 and 2.5 Å, and to H within 2.45, 2.2 and 2.25, and H to O within 1.3.", "film's_making": "The film is modelled by 8 cubic, periodic and stoichiometric cells of 168 atoms, with no surface and no hydrogen of their own. A learned potential cooled each from a melt, at 10 K/ps from 1,900 to 700 K, in a swollen box that it then released, which left it less dense, with wider voids. r²SCAN relaxed the cells to zero pressure, though a cube keeps a shear stress of about 1 GPa, and aged them: it put a vacancy (neutral, and +2) or a proton at each O, or a hydride beside each metal atom, relaxed, undid that and relaxed again, and kept any form that was over 0.04 eV lower with no O–O or metal–metal bond. A wider search can still find lower ones. A sputtered or ALD film isn't made so, and its structure may differ.", "known_errors": "At three sites in r²SCAN with a whole hole, a 3×3×3 mesh in place of the four k-points changed the cross-section by 1% on average, and moved the edge and peaks by at most 0.1 eV, though a faint peak can come or go. No larger cell was tried, and no second code has repeated a spectrum.", "lab_check": "Six measured peaks of crystalline β-Ga₂O₃, In₂O₃ and Mg(OH)₂ were compared with our nearest ones. On the scale that we had fixed beforehand, from the highest peaks of ZnO and MgO, r²SCAN's with a whole hole were 1.0 eV off on average, or 30% of the peaks' spacing, which misses our bar of 15%. That matched different peaks of MgO, so after seeing the spectra we set the scale here on ZnO alone. On it the miss is 0.5 eV (15%) with a whole hole in either functional, which is no fresh test. Half a hole does as well on the oxides, but gives no separate first peak in the hydroxide. The heights weren't checked, and we found no measured spectrum of a film like these or of a defect.", "series": "O K edges: added H atoms in amorphous InGaZnO₄ of low density (5.53 g/cm³)", "cell": {"name": "cell 5, site 101, from a later search", "atoms_with_no_defect": "In24 Ga24 Zn24 O96", "side_Å": 13.09, "film's_density_g/cm³": 5.53}, "charge": "+1", "hydrogen_is": "a hydroxyl", "atoms_within_4_Å_of_the_defect_or_described_below,_by_their_numbers_in_this_cell,_xyz_in_Å": "H 168: 0.00 0.00 0.00; O 112: 0.43 -0.75 -0.49; O 166: -0.75 1.42 0.88; Ga 36: 0.84 0.02 -2.18; Zn 52: -1.29 -2.01 -0.42; Zn 62: 1.15 -1.97 1.06; Zn 59: 0.02 2.41 -0.76; O 97: -0.63 1.26 -2.25; O 141: -0.74 -2.33 1.35; Ga 43: -0.16 1.07 2.64; O 110: 1.79 1.63 -1.61; O 77: -2.42 -1.12 -1.70; O 120: 1.74 1.72 2.18; O 73: 2.79 -1.28 1.64; O 157: 0.83 -0.28 3.51; Zn 53: -2.52 0.98 -2.49; O 158: 2.61 -0.66 -2.59; O 104: 0.07 -0.97 -3.63; Zn 57: -1.80 2.91 1.59; Ga 39: 2.55 0.15 2.78; O 145: -1.98 0.44 3.42", "O": "atom 112", "is": "a hydroxyl's O", "neighbours_(and_how_many_O_each_metal_has)": "Ga at 1.90 Å (5 O), Zn at 2.10 Å (4 O), Zn at 2.13 Å (4 O); H at 0.993 Å", "from_the_defect_Å": 0.99, "in_the_perfect_film": "Ga at 1.83 Å (5 O), Zn at 1.96 Å (4 O), Zn at 2.03 Å (4 O), Zn at 2.23 Å (4 O)", "moved_from_there_Å": 0.61, "initial-state_shift_in_r²SCAN_eV": 0.98, "of_which_the_change_from_the_perfect_film_eV": 1.45, "absorption_in_the_perfect_film": {"cross-section_in_Mb_at_every_0.5_eV_from_528_eV": {"r²SCAN, whole hole": "0.00 0.00 0.00 0.00 0.00 0.01 0.03 0.09 0.18 0.28 0.39 0.51 0.59 0.69 0.91 1.08 1.07 1.04 1.09 1.15 1.12 1.08 0.95 0.73 0.56 0.46 0.41 0.37 0.35 0.31 0.27 0.26 0.28 0.28 0.28 0.30 0.32 0.31 0.34 0.36 0.34", "r²SCAN, half a hole": "0.00 0.00 0.00 0.00 0.01 0.03 0.08 0.13 0.19 0.26 0.36 0.44 0.48 0.59 0.77 0.91 0.96 0.96 1.07 1.26 1.48 1.54 1.35 1.08 0.84 0.68 0.61 0.56 0.49 0.40 0.36 0.36 0.35 0.34 0.35 0.37 0.37 0.39 0.41 0.38 0.38", "LAK, whole hole": "0.00 0.00 0.00 0.00 0.00 0.01 0.05 0.11 0.20 0.29 0.41 0.53 0.58 0.70 0.92 1.02 0.97 0.97 1.08 1.16 1.10 1.03 0.89 0.68 0.52 0.44 0.39 0.35 0.33 0.30 0.27 0.26 0.28 0.29 0.29 0.30 0.31 0.31 0.34 0.35 0.33"}, "peaks_in_eV_(and_Mb)": {"r²SCAN, whole hole": "535.7 (1.09), 537.5 (1.15)", "r²SCAN, half a hole": "538.3 (1.55)", "LAK, whole hole": "535.4 (1.02), 537.5 (1.16)"}, "edge_eV": {"r²SCAN, whole hole": 532.36, "r²SCAN, half a hole": 532.41, "LAK, whole hole": 532.27}, "mean_energy_eV": {"r²SCAN, whole hole": 538.59, "r²SCAN, half a hole": 539.02, "LAK, whole hole": 538.55}}, "absorption_with_the_defect": {"cross-section_in_Mb_at_every_0.5_eV_from_528_eV": {"r²SCAN, whole hole": "0.00 0.00 0.00 0.00 0.00 0.00 0.00 0.00 0.00 0.01 0.03 0.09 0.18 0.28 0.41 0.58 0.85 1.18 1.52 1.67 1.58 1.56 1.51 1.20 0.84 0.65 0.62 0.54 0.45 0.42 0.43 0.44 0.45 0.41 0.35 0.29 0.27 0.24 0.23 0.26 0.29", "r²SCAN, half a hole": "0.00 0.00 0.00 0.00 0.00 0.00 0.00 0.00 0.01 0.02 0.06 0.10 0.15 0.20 0.26 0.35 0.50 0.72 0.98 1.08 1.16 1.46 1.84 1.81 1.33 1.06 1.10 1.04 0.84 0.71 0.68 0.68 0.64 0.54 0.45 0.40 0.34 0.30 0.31 0.34 0.35", "LAK, whole hole": "0.00 0.00 0.00 0.00 0.00 0.00 0.00 0.00 0.00 0.01 0.03 0.09 0.18 0.27 0.40 0.59 0.85 1.18 1.48 1.62 1.54 1.54 1.52 1.21 0.83 0.63 0.59 0.52 0.43 0.40 0.42 0.43 0.44 0.41 0.35 0.30 0.27 0.24 0.23 0.27 0.29"}, "peaks_in_eV_(and_Mb)": {"r²SCAN, whole hole": "537.5 (1.67)", "r²SCAN, half a hole": "539.2 (1.90)", "LAK, whole hole": "537.5 (1.62)"}, "edge_eV": {"r²SCAN, whole hole": 534.36, "r²SCAN, half a hole": 534.95, "LAK, whole hole": 534.39}, "mean_energy_eV": {"r²SCAN, whole hole": 539.47, "r²SCAN, half a hole": 540.33, "LAK, whole hole": 539.47}}, "change_from_the_perfect_film_eV": {"edge": {"r²SCAN, whole hole": 2.0, "r²SCAN, half a hole": 2.54, "LAK, whole hole": 2.13}, "mean energy": {"r²SCAN, whole hole": 0.88, "r²SCAN, half a hole": 1.3, "LAK, whole hole": 0.92}}, "run_times": ["r²SCAN ground state, with core levels and field gradients, in VASP, 2 runs (168 to 169 atoms): 562 to 653 s each on 16 vCPUs (AMD EPYC, Intel Xeon).", "r²SCAN single point with a core hole, and its absorption at that density, in VASP, 2 runs (168 to 169 atoms): 2,289 to 2,509 s each on 16 vCPUs (AMD EPYC).", "r²SCAN single point with half a core hole, and its absorption at that density, in VASP, 2 runs (168 to 169 atoms): 1,540 to 3,401 s each on 16 vCPUs (AMD EPYC, Intel Xeon).", "LAK single point with a core hole, and its absorption at that density, in VASP, 2 runs (168 to 169 atoms): 1,884 to 2,929 s each on 16 vCPUs (AMD EPYC, Intel Xeon).", "LAK ground state, with core levels and field gradients, in VASP, 2 runs (168 to 169 atoms): 580 to 798 s each on 16 vCPUs (Intel Xeon)."]}